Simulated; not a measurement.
{"formula": "BaSnSeS", "space_group": "P6_3mc", "property": "band gap", "method": {"name": "HSE06, without phonons or spin–orbit coupling, but for the values that name the coupling", "program": "dft", "known_error": "In our tests on 150 semiconductors to which it gave 1 to 4 eV, HSE06 missed the measured gap by 0.3 eV on average, and was up to about 1 eV too narrow in ionic ones."}, "notes": ["HSE06's band edges were sought on its k-mesh, at points where the ground state's bands lie at or near their edges, and where its own levels pointed to a narrower gap. So a place that symmetry doesn't fix is usually taken from those bands, and is only rough.", "The change that spin–orbit coupling makes to the gap is from HSE06 made self-consistent with it.", "In our tests on 16 gaps under 4 eV, HSE06 with the coupling was 0.2 eV narrower than measured on average, and it can be 1 eV narrower in an ionic crystal.", "Coordinates of k are in the reciprocal axes of the conventional cell."], "structure": {"cell": {"a": 5.077, "c": 11.851}, "sites": [["Ba", "2b", "1/3", "2/3", 0], ["Sn", "2a", 0, 0, 0.2239], ["Se", "2b", "1/3", "2/3", 0.6984], ["S", "2a", 0, 0, 0.4322]], "relaxed_in": "r²SCAN+rVV10", "starting_structure": "a calculated one from the Alexandria database"}, "values": {"band_gap_eV": 1.13, "gap_type": "indirect", "valence_top_at": "K", "conduction_bottom_at": "near k = (0.12, 0, 0)", "least_direct_gap_eV": 1.43, "least_direct_gap_at": "K", "band_gap_with_spin_orbit_eV": 1.03, "least_direct_gap_with_spin_orbit_eV": 1.22}, "ground_state": {"method": "r²SCAN+rVV10", "program": "dft", "energy_above_hull_meV_per_atom": 147, "band_gap_eV": 0.88, "band_gap_with_spin_orbit_eV": 0.8, "magnetic_order": "none"}, "run_times": {"this_property": ["HSE06 single point with band energies, 3 runs (8 atoms): from 20 s (32 k-points, bands at 3 k-points) to 33 s (81 k-points, bands at 3 k-points) on 16 vCPUs (AMD EPYC), summing to 75 s.", "HSE06+SOC single point with band energies (8 atoms, 32 k-points, bands at 3 k-points): 2.4 min on 16 vCPUs (AMD EPYC).", "Together these used 59 vCPU-minutes."]}}